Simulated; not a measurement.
{"material": "amorphous Sb₃₆Ge₂₄Te₂₆S₁₄", "nominal_atomic_percent": {"Ge": 24.0, "S": 14.0, "Sb": 36.0, "Te": 26.0}, "how_its_cells_were_made": "A learned potential (a NEP) cooled 6 melts of about 100 atoms (starting temperature 1200 K) at 0.7 K/ps, under 0.3 GPa, and another, PET-MAD, annealed them. VASP, in r²SCAN+rVV10 without spin, then relaxed each glass's atoms and volume at 0 K. The melts were cooled under a load, which was chosen to bring six trial glasses near their measured densities. So fast a quench leaves more disorder than a real glass has, and the composition may really crystallise or unmix.", "cell": "Number 1 of 6. One cell's values scatter about the glass's.", "atoms_in_the_cell": {"Ge": 24, "S": 14, "Sb": 36, "Te": 26}, "structure": {"method": "A learned potential's quench, last relaxed in r²SCAN+rVV10 by our DFT code.", "cubic_cell_side_angstrom": 14.56, "positions_angstrom": {"Ge": [[3.91, 6.8, 0.03], [4.73, 7.37, 12.36], [9.98, 9.29, 10.96], [1.59, 0.75, 3.53], [8.14, 0.17, 13.18], [2.98, 10.57, 10.51], [11.57, 14.52, 6.85], [10.46, 1.38, 5.16], [12.22, 9.85, 0.51], [9.04, 8.92, 6.46], [14.44, 6.3, 0.88], [5.68, 3.84, 12.26], [12.11, 11.33, 7.73], [14.16, 9.24, 10.36], [4.4, 3.41, 3.38], [12.07, 11.93, 11.79], [10.97, 3.46, 8.44], [8.44, 2.47, 10.43], [3.23, 8.76, 1.35], [5.07, 9.62, 11.52], [8.83, 11.17, 3.65], [0.4, 8.13, 4.1], [12.81, 13.02, 14.0], [13.47, 13.52, 5.58]], "S": [[3.74, 2.12, 7.45], [10.39, 12.61, 7.16], [6.27, 3.49, 9.93], [7.76, 10.75, 6.62], [1.27, 9.92, 11.82], [9.52, 4.41, 9.88], [14.01, 8.0, 6.14], [14.17, 1.51, 9.21], [3.65, 0.24, 2.69], [14.46, 6.14, 3.19], [12.23, 9.64, 11.9], [6.7, 9.51, 9.95], [12.69, 13.69, 3.46], [13.58, 11.3, 6.03]], "Sb": [[11.79, 1.0, 9.31], [5.82, 3.11, 1.05], [3.05, 13.2, 10.99], [6.55, 0.11, 5.42], [2.18, 4.82, 0.16], [11.63, 4.98, 4.57], [3.75, 0.6, 0.15], [7.88, 3.07, 3.1], [5.54, 7.96, 8.36], [8.56, 7.3, 3.03], [11.49, 7.1, 0.44], [8.79, 8.39, 0.35], [6.08, 2.96, 5.42], [14.33, 2.82, 7.12], [6.44, 11.11, 13.24], [10.07, 5.0, 2.12], [1.01, 7.44, 8.0], [2.2, 3.82, 8.33], [9.57, 3.66, 6.18], [11.97, 2.61, 0.54], [0.18, 1.58, 0.39], [5.04, 12.2, 3.08], [0.12, 13.67, 1.96], [3.11, 8.61, 4.05], [8.71, 0.27, 3.45], [5.34, 10.1, 6.36], [13.92, 10.17, 2.66], [5.87, 13.49, 11.63], [7.12, 12.53, 9.12], [4.2, 11.19, 0.49], [11.51, 6.14, 12.25], [4.95, 1.41, 9.49], [2.17, 12.82, 13.78], [10.5, 9.03, 4.24], [1.29, 4.54, 11.95], [6.23, 5.99, 1.04]], "Te": [[0.74, 8.91, 0.54], [12.54, 2.37, 3.84], [9.79, 10.99, 1.0], [8.18, 2.88, 13.19], [5.07, 5.96, 3.7], [6.53, 14.24, 0.77], [7.05, 6.23, 12.27], [13.61, 12.29, 9.64], [7.88, 0.59, 7.91], [2.3, 9.98, 8.01], [12.99, 5.08, 8.35], [11.05, 8.99, 8.31], [14.2, 0.24, 12.56], [3.04, 1.95, 11.53], [1.28, 14.5, 6.03], [9.55, 11.98, 11.21], [4.63, 12.53, 7.83], [12.29, 3.42, 12.36], [14.22, 6.95, 12.06], [6.5, 9.73, 3.13], [3.27, 6.09, 10.62], [10.71, 0.05, 0.28], [1.78, 3.35, 3.72], [2.86, 5.9, 6.5], [7.84, 6.78, 7.3], [2.54, 11.41, 4.14]]}}, "density": {"method": "The volume that VASP's r²SCAN+rVV10 gave after the learned potential's quench.", "known_error": "It was about 4% under the measured density in 32 chalcogenide glasses and films.", "g_per_cm3": 5.32}, "thermal_conductivity": {"method": "Calculated by the harmonic theory of Allen and Feldman, in r²SCAN+rVV10 without spin, by our plane-wave PAW DFT code. That relaxed the cell's atoms again at its volume, to 0.003 eV/Å, and found its force constants by perturbation theory, at 300 eV and Γ. They were interpolated to 4×4×4 wavevectors, with the long-ranged forces of the Born charges. A mode's diffusivity sums its couplings to the others by the heat flux, and we gave that sum's delta function a Gaussian's standard deviation of 0.38 meV, which is four spacings of the lower half of the modes. The modes have Bose–Einstein statistics, and the structure is frozen at every temperature. Anharmonicity, the long free paths of sound waves, any electrons' heat and a film's interfaces are left out.", "known_error": "It usually reads low, and it failed its check on changes. For about 35 chalcogenide glasses and films at room temperature, it gave a median of about 0.75 of the measured value, and 0.6 to 1.15 for eight in ten. Most bulk selenides read about 0.7, as did Ge₂Sb₂Te₅, the best-measured film, while one laboratory's films and two Te-rich glasses mostly read high. It followed the changes among bulk Ge–Ga–Se glasses, but among like tellurides it did worse than assuming none. Other temperatures are unchecked, and many such glasses soften or crystallise below 600 K.", "at_300_k_w_per_m_k": 0.145, "along_x_y_and_z_at_300_k_w_per_m_k": [0.15, 0.142, 0.142], "by_temperature_w_per_m_k": {"100 K": 0.134, "150 K": 0.14, "200 K": 0.143, "250 K": 0.144, "300 K": 0.145, "400 K": 0.145, "500 K": 0.146, "600 K": 0.146}}, "dielectric_response": {"method": "Perturbation theory in r²SCAN+rVV10 by our DFT code, on one shifted k-point, with the ions' part from the harmonic modes at Γ. One soft mode can dominate that part in a cell.", "known_error": "These weren't checked against measurements, and defect levels in a quenched cell's gap can inflate them. In 99 chalcogenide cells the electronic constant was a median 6% above that of a method in VASP, and the static one 9%. In this cell, the program warned that the k-points may be too few for this response.", "electronic_dielectric_constant": 19.6, "static_dielectric_constant": 31.2, "mean_born_charges_e": {"Ge": 1.8, "S": -2.41, "Sb": 1.26, "Te": -2.11}}, "run_times": ["r²SCAN+rVV10 relaxation, perturbation theory with a field and Allen–Feldman sums in our DFT code (100 atoms): 943 s on 16 vCPUs (AMD EPYC)."]}